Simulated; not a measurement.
{"series": "CH3CH(CH3)O* → CH3CH(CH2)O* + H*, on the clean faces of conductors", "what_changes": "the face", "about": "These values are gathered from the members' own records, and the series may have further members that aren't given here. A pair of members is compared in the methods that have both. The methods disagree on it if two put it in opposite orders, each by more than any stated margin, and it's otherwise too close to tell if one is within that margin. Signs are counted likewise. A percentage is null where the mean size is within the margin. Agreement between methods doesn't show that they're right.", "quantities": [{"quantity": "the reaction's energy, in eV", "methods_and_checks": ["Plane-wave PAW DFT. rev-vdW-DF2 made the structures and vibrations, from starts that learned potentials proposed, and r²SCAN+rVV10, optB88-vdW and RPBE are single points on those structures. optB88-vdW is close kin to rev-vdW-DF2, so their agreement shows little, and RPBE has no dispersion, so it binds large fragments too weakly. A star marks what is adsorbed. Each fragment is alone in its cell on a clean face, where a film that grows is crowded and rough. Energies are electronic, with no zero-point energy unless they say so. Against 9 binding energies of H, O and small molecules on Ru, Rh and Ir, derived from measurements, the mean absolute error was 0.33 eV (29% of the mean size) in rev-vdW-DF2, 0.49 (43%) in r²SCAN+rVV10, 0.33 (29%) in optB88-vdW and 0.29 (25%) in RPBE. In rev-vdW-DF2, all of them were too strong. RPBE's error is mostly that of NH₃ and two alkanes, which it binds too weakly or not at all. In rev-vdW-DF2, 7 differences between them of over 0.2 eV (0.61 on average) were 25% off, and 100% had the right sign. So rev-vdW-DF2 missed our pass mark (0.2 eV and 25%, with differences under 50% off and 85% right in sign). Trends between faces are barely tested. No measured case had a halogen, a precursor or a large ligand, or was on Mo or a compound."], "members": [{"member": "C54-TiSi₂(131)", "rev-vdW-DF2": 0.16, "r²SCAN+rVV10": 0.14, "optB88-vdW": 0.26, "RPBE": 0.55}, {"member": "Ti₅Si₃(0001)", "note": "CH3CH(CH3)O* has no spin in r²SCAN+rVV10, which would make the slab a stronger magnet. Its energy includes rev-vdW-DF2's change with spin less the clean slab's, of -0.03 eV. CH3CH(CH3)O* had the program's warning on its electronic state: unconfirmed state. CH3CH(CH2)O* has no spin in r²SCAN+rVV10, which would make the slab a stronger magnet. Its energy includes rev-vdW-DF2's change with spin less the clean slab's, of -0.02 eV. CH3CH(CH2)O* had the program's warning on its electronic state: unconfirmed state. H* has no spin in r²SCAN+rVV10, which would make the slab a stronger magnet. Its energy includes rev-vdW-DF2's change with spin less the clean slab's, of -0.03 eV. H* had the program's warning on its electronic state: changed order, unconfirmed state.", "rev-vdW-DF2": -0.63, "r²SCAN+rVV10": -0.67, "optB88-vdW": -0.56, "RPBE": -0.36}], "agreement": {"margin": 0.05, "all methods but RPBE": {"on_each_member's_sign": {"agree": 2, "disagree": 0}, "on_each_pair's_order": {"agree": 1, "disagree": 0}}, "all methods": {"on_each_member's_sign": {"agree": 2, "disagree": 0}, "on_each_pair's_order": {"agree": 1, "disagree": 0}}, "r²SCAN+rVV10 against rev-vdW-DF2": {"on_each_member's_sign": {"agree": 2, "disagree": 0}, "on_each_pair's_order": {"agree": 1, "disagree": 0}, "mean_difference": -0.03, "mean_absolute_difference_as_percent_of_the_mean_size": 7.6, "mean_absolute_difference_in_changes_between_members_as_percent_of_their_mean_size": 2.5}, "optB88-vdW against rev-vdW-DF2": {"on_each_member's_sign": {"agree": 2, "disagree": 0}, "on_each_pair's_order": {"agree": 1, "disagree": 0}, "mean_difference": 0.085, "mean_absolute_difference_as_percent_of_the_mean_size": 21.5, "mean_absolute_difference_in_changes_between_members_as_percent_of_their_mean_size": 3.8}, "RPBE against rev-vdW-DF2": {"on_each_member's_sign": {"agree": 2, "disagree": 0}, "on_each_pair's_order": {"agree": 1, "disagree": 0}, "mean_difference": 0.33, "mean_absolute_difference_as_percent_of_the_mean_size": 83.5, "mean_absolute_difference_in_changes_between_members_as_percent_of_their_mean_size": 15.2}}}, {"quantity": "the barrier, as the rise from the reactants to the highest of them, the top and the products, in eV", "methods_and_checks": ["Plane-wave PAW DFT. rev-vdW-DF2 made the structures and vibrations, from starts that learned potentials proposed, and r²SCAN+rVV10, optB88-vdW and RPBE are single points on those structures. optB88-vdW is close kin to rev-vdW-DF2, so their agreement shows little, and RPBE has no dispersion, so it binds large fragments too weakly. A star marks what is adsorbed. Each fragment is alone in its cell on a clean face, where a film that grows is crowded and rough. Energies are electronic, with no zero-point energy unless they say so. Against 15 barriers of small molecules on Ru, Rh, Ir and NiAl, derived from measurements (three are those of functionals that match molecular beams, one of them RPBE), the mean absolute error was 0.41 eV (46% of the mean size) in rev-vdW-DF2, 0.50 (55%) in r²SCAN+rVV10, 0.35 (39%) in optB88-vdW and 0.16 (18%) in RPBE. On average rev-vdW-DF2 put the 7 from the gas 0.56 eV (77%) too low, the 5 splittings on the surface 0.29 eV (31%) too low and the 3 recombinations 0.28 eV (22%) too high. In rev-vdW-DF2, 29 differences between them of over 0.2 eV (0.87 on average) were 58% off, and 86% had the right sign. So rev-vdW-DF2 missed our pass mark (0.2 eV and 25%, with differences under 50% off and 85% right in sign). RPBE met it. Trends between faces are barely tested. No measured case had a halogen, a precursor or a large ligand, or was on Mo or a silicide."], "members": [{"member": "C54-TiSi₂(131)", "rev-vdW-DF2": 1.33, "r²SCAN+rVV10": 1.4, "optB88-vdW": 1.37, "RPBE": 1.69}, {"member": "Ti₅Si₃(0001)", "note": "Further bonds part past its top. CH3CH(CH3)O* has no spin in r²SCAN+rVV10, which would make the slab a stronger magnet. Its energy includes rev-vdW-DF2's change with spin less the clean slab's, of -0.03 eV. CH3CH(CH3)O* had the program's warning on its electronic state: unconfirmed state. CH3CH(CH2)O* has no spin in r²SCAN+rVV10, which would make the slab a stronger magnet. Its energy includes rev-vdW-DF2's change with spin less the clean slab's, of -0.02 eV. CH3CH(CH2)O* had the program's warning on its electronic state: unconfirmed state. H* has no spin in r²SCAN+rVV10, which would make the slab a stronger magnet. Its energy includes rev-vdW-DF2's change with spin less the clean slab's, of -0.03 eV. H* had the program's warning on its electronic state: changed order, unconfirmed state. The top has no spin in r²SCAN+rVV10, which would make the slab a stronger magnet. Its energy includes rev-vdW-DF2's change with spin less the clean slab's, of -0.02 eV. The top had the program's warning on its electronic state: unconfirmed state.", "rev-vdW-DF2": 1.0, "r²SCAN+rVV10": 1.06, "optB88-vdW": 1.05, "RPBE": 1.14}], "agreement": {"margin": 0.05, "all methods but RPBE": {"on_each_member's_sign": {"agree": 2, "disagree": 0}, "on_each_pair's_order": {"agree": 1, "disagree": 0}}, "all methods": {"on_each_member's_sign": {"agree": 2, "disagree": 0}, "on_each_pair's_order": {"agree": 1, "disagree": 0}}, "r²SCAN+rVV10 against rev-vdW-DF2": {"on_each_member's_sign": {"agree": 2, "disagree": 0}, "on_each_pair's_order": {"agree": 1, "disagree": 0}, "mean_difference": 0.065, "mean_absolute_difference_as_percent_of_the_mean_size": 5.6, "mean_absolute_difference_in_changes_between_members_as_percent_of_their_mean_size": 3.0}, "optB88-vdW against rev-vdW-DF2": {"on_each_member's_sign": {"agree": 2, "disagree": 0}, "on_each_pair's_order": {"agree": 1, "disagree": 0}, "mean_difference": 0.045, "mean_absolute_difference_as_percent_of_the_mean_size": 3.9, "mean_absolute_difference_in_changes_between_members_as_percent_of_their_mean_size": 3.0}, "RPBE against rev-vdW-DF2": {"on_each_member's_sign": {"agree": 2, "disagree": 0}, "on_each_pair's_order": {"agree": 1, "disagree": 0}, "mean_difference": 0.25, "mean_absolute_difference_as_percent_of_the_mean_size": 21.5, "mean_absolute_difference_in_changes_between_members_as_percent_of_their_mean_size": 66.7}}}]}